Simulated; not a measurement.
{"formula": "Li3Tm2ScSe6", "space_group": "C2/m", "property": "refractive index and optical absorption", "method": {"name": "r²SCAN by independent particles, moved to HSE06's gap, without excitons, local fields, phonons or spin–orbit coupling", "program": "our DFT code", "known_error": "We have no test with 4f electrons held in the core, and in our tests on 54 other crystals with direct gaps over 1.2 eV, it missed the refractive index measured below the gap by 3% on average."}, "notes": ["The 4f electrons of Tm are held in the core, so every transition from or to them is missing, and the real crystal can absorb light below these onsets.", "The onsets share the error of HSE06's gap. In our tests on six semiconductors with 4f electrons in the core, HSE06's gap was narrower than the measured one, mostly an edge of absorption, by 0.35 eV on average and by up to 0.6.", "Coordinates of k are in the reciprocal axes of the conventional cell.", "The remaining notes are on the crystal's structure and ground state.", "Tm is calculated as trivalent, with its 4f electrons held in the core, so their moment and levels are left out. Its PAW file is pslibrary's, regenerated with an added f projector that was set by agreement with VASP.", "Tm's empty 4f level may really lie below the conduction band, and narrow the gap.", "The gap in r²SCAN is typically 20 to 30% too narrow, by our tests."], "caution": "Some of these results are doubtful; see the notes after them.", "values": {"refractive_index_at_long_wavelengths": 2.5, "electronic_permittivity": 6.26, "refractive_index_at_589_nm": 2.69, "refractive_index_at_589_nm_by_polarisation": {"perpendicular to the ab plane": 2.56, "along b": 2.75, "along a": 2.75}, "birefringence_at_long_wavelengths": 0.128, "birefringence_at_589_nm": 0.186, "abbe_number": null, "onset_of_direct_absorption_at_1_per_μm_eV": 3.21, "onset_above_band_gap_eV": 0.88, "onset_of_direct_absorption_at_10_per_μm_eV": 3.34, "direct_absorption_at_589_nm_per_μm": 0, "efficiency_of_an_ideal_solar_cell_0.5_μm_thick_by_direct_absorption_percent": 2.1}, "structure": {"cell": {"a": 6.852, "b": 11.87, "c": 6.835, "beta": 109.5}, "sites": [["Li", "2a", 0, 0, 0], ["Li", "4g", 0, 0.3351, 0], ["Tm", "4h", 0, 0.1668, 0.5], ["Sc", "2d", 0, 0.5, 0.5], ["Se", "4i", 0.2568, 0, 0.745], ["Se", "8j", 0.2445, 0.3375, 0.7465]], "relaxed_in": "r²SCAN", "starting_structure": "a calculated one from the Alexandria database"}, "ground_state": {"method": "r²SCAN", "program": "our DFT code", "energy_above_hull_meV_per_atom": 3, "magnetic_order_without_4f_moments": "none"}, "notes_on_the_results": {"notes": ["Every transition is moved up by 0.52 eV, which makes the least direct gap 2.90 eV, as in HSE06. The band gap in HSE06 is 2.33 eV, and without phonons nothing is absorbed between the two.", "The transition across r²SCAN's least direct gap, at a point near k = (0, 0.76, 0), is weak: its Kane energy 2|p|²/m is 0.01 eV, as a mean over polarisations. The first transition at that point whose mean Kane energy is 1 eV or more lies 0.84 eV higher.", "Direct absorption that is under 1 per μm, but can still matter in a thick piece, begins at the least direct gap of 2.90 eV.", "The polarisations' onsets lie close together: their spread, from where one reaches 1 per μm to where all do, is 0.05 eV.", "Up to 10 eV, the mean ε₂, smoothed by 0.1 eV, has peaks of 11 at 3.8 eV, 6.6 at 4.8 eV and 9.3 at 7.4 eV.", "The mean index rises by 0.1744 from 656 to 486 nm, for an Abbe number of 9.7, which doesn't count, since with phonons the crystal would absorb some of that light across its indirect gap.", "Sunlight (AM1.5G) offers 8.6 mA/cm² above the band gap of 2.33 eV, of which a film 500 nm thick on a mirror, with no reflection at its front, absorbs 1.2 by direct transitions. With only the radiative loss of a perfect absorber with that gap, a film's efficiency would be 2.1%. With so indirect a gap a real film also absorbs with a phonon's help, as silicon does, and could be far more efficient."]}, "run_times": {"this_property": ["Our DFT code, HSE06 single point with band energies (12 atoms, 36 k-points, bands at 5 k-points): 60 s on 16 vCPUs (AMD EPYC).", "Our DFT code, r²SCAN single point with independent-particle optics (12 atoms, 4×4×4 k-mesh, 134 bands, k·p interpolation between the k-points): 2.4 min on 4 vCPUs (Intel Xeon).", "Our DFT code, r²SCAN single point with independent-particle optics (12 atoms, 4×4×4 k-mesh, 1 k-point for the optics, 36 empty bands): 39 s on 4 vCPUs (Intel Xeon).", "Together these used 28 vCPU-minutes."]}}